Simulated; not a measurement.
{"formula": "(S8)3(AsI3)", "space_group": "R3m", "property": "Bader charges", "method": {"name": "r²SCAN+rVV10, with Bader's analysis of the density", "program": "our DFT code", "known_error": "In our tests on over 100 crystals, our DFT code's and VASP's mean charges of an element differed by 0.01 e in the median, and by about 0.3 e at most, in perchlorates, where our DFT code's match a calculation with all the electrons."}, "notes": ["A Bader charge is not an oxidation state: in a salt it's usually smaller, and in an alloy it also counts how the atoms share the space.", "Our own script averages the atoms' charges, and gives any maximum of the density on a bond between two like atoms of a non-metal or metalloid to those atoms.", "The values leave out spin–orbit coupling.", "The remaining notes are on the crystal's structure and ground state.", "In a crystal of molecules, the gap in r²SCAN+rVV10 was typically 35 to 45% narrower than by G₀W₀ in our tests."], "structure": {"cell": {"a": 24.711, "c": 4.311}, "sites": [["As", "3a", 0, 0, 0.0132], ["S", "9b", 0.0919, 0.9081, 0.0921], ["S", "9b", 0.2018, 0.7982, 0.1401], ["S", "18c", 0.039, 0.2135, 0.3276], ["S", "18c", 0.0391, 0.4236, 0.7894], ["S", "18c", 0.1178, 0.3693, 0.3674], ["I", "9b", 0.2797, 0.7203, 0.3998]], "relaxed_in": "r²SCAN+rVV10", "starting_structure": "a measured one from the Crystallography Open Database"}, "values": {"mean_charges_e": {"As": 0.55, "S": 0.0, "I": -0.16}, "mean_basin_volumes_Å3": {"As": 23.2, "S": 25.1, "I": 44.4}}, "ground_state": {"method": "r²SCAN+rVV10", "program": "our DFT code", "energy_above_hull_meV_per_atom": 0, "magnetic_order": "none"}, "run_times": {"this_property": ["Our DFT code, r²SCAN+rVV10 single point with Bader charges (28 atoms, 64 k-points): 29 s on 16 vCPUs (AMD EPYC)."]}}